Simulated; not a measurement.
{"material": "amorphous Ba₀.₆Al₀.₄O₁.₂ on InGaAs₂", "family": "amorphous insulators on silicon, germanium and other cubic channels", "design": {"channel": "InGaAs2", "host": "Ba", "guest": "Al", "share": 0.4, "nitrogen": 0}, "what": "one cell of amorphous Ba₀.₆Al₀.₄O₁.₂", "formula": "Al18Ba27O54", "method": "Quenched from the melt with the learned potential PET-MAD, which also gave the vibrations, and relaxed with its cell in r²SCAN (our DFT code). The gap with vibrations is from one snapshot, so its difference from the gap at rest is noisy. A gap is at Γ. It passes over one filled level for every 20 anions, and up to as many empty ones that are spread over fewer than ten atoms. Our DFT code is version 0.2.0, and VASP is version 6.6.1, in our patched build r10. PET-MAD gives forces in two ways, as the gradient of its energy and by a quicker direct prediction, which needn't agree with it. This cell was quenched with the gradient, and the glasses in the method's own check against measurements with the direct forces. The optical permittivity is from r²SCAN in VASP.", "check_against_measurements": {"summary": "This method failed its check, against internal photoemission from one group on 12 channels and photoemission from seven groups on silicon. Between channels, a change in the insulator's conduction edge over the channel's valence edge was 0.68 eV off (root mean square), where 0.5 was allowed and predicting no change gives 0.70. A change of insulator was 0.69 eV off for electrons, against 0.64, and 0.87 for holes, against 0.92. Without silica, both were about twice as far off as predicting no change. Against internal photoemission, the conduction edges of insulators other than silica lay 0.5 eV too low on silicon, on average, and 0.5 eV too high on germanium. Barriers for holes were 0.7 eV too high on average, and Al₂O₃'s and HfO₂'s on silicon 0.9 to 2.3 eV too high. Nine of the alloy channels weren't compared, SiGe among them. The channel's gap, which the barrier for electrons subtracts, is unchecked, as are the density, the permittivity and the bonds.", "properties": {}}, "caveats": ["By our own rule, a cell is partly crystallised if its cations' strongest Bragg peak is over half a perfect crystal's. Glassy ones have 0.15 to 0.4 of it, and some lie between.", "The hybrid's gaps of these glasses can miss those of real films by about 2 eV either way. Silica's is 9.9 eV against a measured 8.9 (Afanas'ev and Stesmans, 2000)."], "quench_ps": 13.8, "partly_crystallised": false, "density_g_cm3": 4.55, "optical_permittivity_zz": 3.107, "gap_ev": {"r2scan": 2.943, "hse06": 3.82, "dielectric_dependent_pbe0": 5.134, "dielectric_dependent_pbe0_with_vibrations": 4.917}, "cations": {"Al": {"anions_around": 4.0, "median_bond_angstrom": 1.771}, "Ba": {"anions_around": 5.741, "median_bond_angstrom": 2.737}}, "largest_force_left_ev_angstrom": 0.053, "structure_from_learned_potential": {"lattice_angstrom": [[12.363, 0.0, 0.0], [0.0, 12.363, 0.0], [0.0, 0.0, 12.363]], "sites_fractional": [["Al", 0.5586, 0.1479, 0.5581], ["O", 0.9209, 0.5292, 0.5452], ["O", 0.9457, 0.3516, 0.7024], ["Ba", 0.6369, 0.1326, 0.8247], ["Al", 0.5615, 0.8401, 0.8882], ["Ba", 0.6789, 0.3249, 0.0874], ["Ba", 0.6314, 0.8647, 0.5435], ["Al", 0.906, 0.6477, 0.6284], ["O", 0.0672, 0.9661, 0.4702], ["O", 0.5651, 0.4976, 0.0091], ["O", 0.2619, 0.5574, 0.3244], ["Ba", 0.863, 0.9246, 0.6643], ["O", 0.5308, 0.8841, 0.378], ["Ba", 0.5049, 0.8378, 0.1652], ["O", 0.5704, 0.3479, 0.2628], ["Ba", 0.2473, 0.0665, 0.5709], ["Ba", 0.3394, 0.0046, 0.8759], ["O", 0.964, 0.1283, 0.3457], ["Al", 0.2238, 0.362, 0.5916], ["Ba", 0.0143, 0.3019, 0.4545], ["O", 0.8342, 0.9502, 0.4434], ["O", 0.564, 0.2627, 0.6543], ["Ba", 0.3679, 0.5668, 0.5122], ["O", 0.3087, 0.3601, 0.2219], ["Ba", 0.9914, 0.2368, 0.1703], ["Al", 0.6384, 0.6173, 0.9796], ["Ba", 0.6925, 0.025, 0.2962], ["O", 0.6122, 0.1872, 0.4315], ["Ba", 0.8479, 0.9729, 0.0279], ["Al", 0.2185, 0.4205, 0.3156], ["Al", 0.4257, 0.7686, 0.6856], ["O", 0.1618, 0.9703, 0.7411], ["Ba", 0.1656, 0.8048, 0.6029], ["O", 0.9902, 0.1199, 0.0016], ["Al", 0.9988, 0.4707, 0.6538], ["Al", 0.795, 0.7365, 0.1599], ["O", 0.547, 0.6903, 0.6616], ["Al", 0.5545, 0.0784, 0.05], ["O", 0.3346, 0.7525, 0.4033], ["O", 0.7199, 0.8556, 0.1764], ["Al", 0.9452, 0.0429, 0.4584], ["O", 0.9215, 0.1164, 0.5809], ["O", 0.3341, 0.7045, 0.1693], ["O", 0.9667, 0.5817, 0.7417], ["O", 0.9503, 0.9241, 0.8454], ["Ba", 0.0407, 0.1698, 0.7667], ["Ba", 0.1552, 0.98, 0.2804], ["Ba", 0.965, 0.5352, 0.1713], ["O", 0.138, 0.763, 0.2785], ["O", 0.5574, 0.7329, 0.9799], ["Ba", 0.9083, 0.7106, 0.9059], ["Ba", 0.7367, 0.5647, 0.4414], ["Ba", 0.5529, 0.4303, 0.8085], ["O", 0.872, 0.3789, 0.0884], ["O", 0.1507, 0.9492, 0.9739], ["Ba", 0.441, 0.5112, 0.1854], ["Al", 0.4546, 0.317, 0.5762], ["O", 0.1153, 0.7663, 0.8412], ["O", 0.1996, 0.1626, 0.9068], ["O", 0.355, 0.3865, 0.6469], ["O", 0.1585, 0.2405, 0.6122], ["O", 0.3208, 0.9891, 0.3924], ["O", 0.2397, 0.3723, 0.4499], ["O", 0.5499, 0.9619, 0.9619], ["O", 0.9702, 0.7609, 0.582], ["O", 0.4848, 0.1753, 0.967], ["Ba", 0.7787, 0.2699, 0.6104], ["O", 0.0825, 0.3966, 0.283], ["Al", 0.2631, 0.6973, 0.2926], ["Al", 0.3989, 0.8769, 0.4323], ["O", 0.4956, 0.0529, 0.1745], ["Al", 0.0918, 0.9047, 0.8474], ["O", 0.3161, 0.6801, 0.6794], ["Al", 0.6679, 0.6945, 0.7396], ["O", 0.42, 0.1827, 0.5326], ["O", 0.9264, 0.779, 0.1117], ["O", 0.0537, 0.5723, 0.9869], ["Ba", 0.1433, 0.7483, 0.0666], ["O", 0.6776, 0.8251, 0.8012], ["O", 0.633, 0.0509, 0.6242], ["Ba", 0.1824, 0.5826, 0.8177], ["O", 0.5187, 0.3999, 0.4789], ["O", 0.4113, 0.8678, 0.5785], ["O", 0.7552, 0.6419, 0.057], ["O", 0.8129, 0.661, 0.282], ["Ba", 0.3092, 0.2682, 0.037], ["O", 0.7698, 0.6859, 0.6399], ["O", 0.7474, 0.3704, 0.4309], ["Al", 0.1272, 0.0884, 0.0059], ["O", 0.6923, 0.1129, 0.0631], ["O", 0.1861, 0.1274, 0.13], ["Al", 0.6168, 0.3283, 0.3939], ["O", 0.7113, 0.3173, 0.8408], ["O", 0.6862, 0.5957, 0.8409], ["Ba", 0.4072, 0.1825, 0.311], ["O", 0.4453, 0.8411, 0.8052], ["Ba", 0.8708, 0.4319, 0.892], ["Ba", 0.9534, 0.7887, 0.3709], ["O", 0.1388, 0.4695, 0.6344]]}, "structure_after_r2scan": {"lattice_angstrom": [[12.354, 0.706, -0.088], [0.706, 12.073, 0.133], [-0.088, 0.133, 12.42]], "sites_fractional": [["Al", 0.5943, 0.1379, 0.5729], ["O", 0.9121, 0.5264, 0.5391], ["O", 0.9569, 0.3757, 0.7198], ["Ba", 0.7167, 0.103, 0.8341], ["Al", 0.5479, 0.8427, 0.8849], ["Ba", 0.6984, 0.3245, 0.1006], ["Ba", 0.6157, 0.8391, 0.5796], ["Al", 0.8595, 0.6501, 0.6086], ["O", 0.0371, 0.943, 0.4676], ["O", 0.5647, 0.5009, 0.045], ["O", 0.2711, 0.5471, 0.3462], ["Ba", 0.8887, 0.9748, 0.6236], ["O", 0.508, 0.7343, 0.4194], ["Ba", 0.483, 0.8522, 0.1713], ["O", 0.5749, 0.3086, 0.2614], ["Ba", 0.2234, 0.0494, 0.5517], ["Ba", 0.3986, 0.0855, 0.7925], ["O", 0.1036, 0.1365, 0.3799], ["Al", 0.2365, 0.3543, 0.6061], ["Ba", 0.0257, 0.3265, 0.4651], ["O", 0.9164, 0.0502, 0.2857], ["O", 0.5884, 0.2611, 0.6559], ["Ba", 0.3845, 0.5747, 0.534], ["O", 0.3137, 0.3468, 0.2366], ["Ba", 0.0366, 0.2376, 0.1859], ["Al", 0.6235, 0.6168, 0.9932], ["Ba", 0.695, 0.0582, 0.2654], ["O", 0.631, 0.1733, 0.4421], ["Ba", 0.9049, 0.0102, 0.0576], ["Al", 0.2279, 0.4135, 0.3342], ["Al", 0.3966, 0.7736, 0.7038], ["O", 0.1009, 0.9764, 0.7126], ["Ba", 0.1188, 0.777, 0.6028], ["O", 0.0306, 0.1626, 0.9939], ["Al", 0.9989, 0.4898, 0.6545], ["Al", 0.7786, 0.7493, 0.1522], ["O", 0.5116, 0.6697, 0.6916], ["Al", 0.5684, 0.0855, 0.0272], ["O", 0.2702, 0.7611, 0.4242], ["O", 0.6902, 0.8592, 0.2045], ["Al", 0.9838, 0.0749, 0.4101], ["O", 0.9148, 0.1541, 0.5132], ["O", 0.3186, 0.7182, 0.1954], ["O", 0.9591, 0.6198, 0.715], ["O", 0.9146, 0.9663, 0.8426], ["Ba", 0.0571, 0.1879, 0.7861], ["Ba", 0.1857, 0.9488, 0.2809], ["Ba", 0.9712, 0.5448, 0.1724], ["O", 0.1048, 0.7349, 0.266], ["O", 0.5342, 0.7415, 0.9854], ["Ba", 0.8772, 0.7386, 0.8936], ["Ba", 0.7045, 0.5992, 0.4073], ["Ba", 0.5521, 0.3904, 0.8414], ["O", 0.8848, 0.3755, 0.1082], ["O", 0.1179, 0.9462, 0.9624], ["Ba", 0.4424, 0.5011, 0.2141], ["Al", 0.4617, 0.303, 0.5847], ["O", 0.0753, 0.7741, 0.8291], ["O", 0.2424, 0.1365, 0.9079], ["O", 0.3652, 0.3804, 0.6612], ["O", 0.196, 0.2283, 0.6487], ["O", 0.3727, 0.9555, 0.3685], ["O", 0.2487, 0.3473, 0.4642], ["O", 0.5632, 0.9746, 0.9365], ["O", 0.8528, 0.7788, 0.543], ["O", 0.5116, 0.2005, 0.9418], ["Ba", 0.7826, 0.3326, 0.6146], ["O", 0.0922, 0.4081, 0.2967], ["Al", 0.2387, 0.687, 0.3061], ["Al", 0.3904, 0.8283, 0.4421], ["O", 0.4964, 0.076, 0.1472], ["Al", 0.0589, 0.9177, 0.835], ["O", 0.2882, 0.6939, 0.6981], ["Al", 0.6408, 0.6569, 0.7533], ["O", 0.4466, 0.1575, 0.564], ["O", 0.8999, 0.7999, 0.0995], ["O", 0.0451, 0.5786, 0.9796], ["Ba", 0.1342, 0.7468, 0.058], ["O", 0.6581, 0.7924, 0.7993], ["O", 0.67, 0.0277, 0.6359], ["Ba", 0.169, 0.5808, 0.8222], ["O", 0.4943, 0.3753, 0.4679], ["O", 0.3902, 0.8589, 0.5826], ["O", 0.7436, 0.6553, 0.0529], ["O", 0.8197, 0.664, 0.2677], ["Ba", 0.34, 0.2266, 0.0671], ["O", 0.7269, 0.6284, 0.6432], ["O", 0.7183, 0.3943, 0.4258], ["Al", 0.1565, 0.0769, 0.9986], ["O", 0.7056, 0.1052, 0.0559], ["O", 0.2107, 0.0832, 0.129], ["Al", 0.6128, 0.3177, 0.3959], ["O", 0.7416, 0.303, 0.8461], ["O", 0.6685, 0.5658, 0.8628], ["Ba", 0.4106, 0.175, 0.3444], ["O", 0.4298, 0.8671, 0.8017], ["Ba", 0.8731, 0.4364, 0.9104], ["Ba", 0.9272, 0.8173, 0.3401], ["O", 0.1393, 0.4704, 0.6336]]}, "run_times": ["r²SCAN and HSE06 on the channel's crystal in our DFT code (8 atoms): 279 s on 16 vCPUs (AMD EPYC).", "melt and quench of the insulator on the channel with PET-MAD, 10 runs (243 atoms): 943 to 1,547 s each on 16 vCPUs (AMD EPYC).", "r²SCAN relaxation of the stack in our DFT code, 10 runs (243 atoms): 413 to 947 s each on 16 vCPUs (AMD EPYC, Intel Xeon).", "melt, quench and vibrations of the glass with PET-MAD, on its energy's gradient, 6 runs (99 atoms): 3,302 to 3,413 s each on 4 vCPUs (AMD EPYC).", "r²SCAN relaxation of the glass in our DFT code, 6 runs (99 atoms): 122 to 548 s each on 16 vCPUs (AMD EPYC).", "levels of the glass in our DFT code, once with HSE06 and twice with dielectric-dependent PBE0, 6 runs (99 atoms): 200 to 406 s each on 16 vCPUs (AMD EPYC)."]}